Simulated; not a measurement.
{"property": "binding of a point defect to a dislocation", "host": "AlP", "host_structure": "zinc-blende", "dislocation": "30° Shockley partial", "burgers_vector": "1/6⟨112⟩, 2.24 Å long", "line": "⟨110⟩", "glide_plane": "{111}", "core": "Al core", "form": "glide set, with its core atoms paired along the line", "defect": "Ga in place of Al", "series": ["Substitutes for Al, and its vacancy, at the 30° Shockley partial (Al core) in AlP, by defect", "Ga in place of Al at the dislocations of AlP, by dislocation"], "definition": "The defect's energy in the perfect crystal less that at its best place found at the core, each over the same cell without it, so that a positive value means attraction. The defect is defined by the atoms added and removed, and may take any shape. The main value has the Fermi level 55% of the way up each method's own gap, which is about as near to the middle as the clean cores stay neutral in HSE06, and on each side the charge that HSE06 makes stable there, among those found. The cores' own bands keep their filling.", "cell": "A periodic cell of 576 atoms, 15.5 Å long along the line, has two straight dislocations of opposite sign, joined by a ribbon of intrinsic stacking fault. Each lies 19 Å from the nearest other, and the cell was strained to cancel its mean stress, except along the line. The two cores are chemically unlike, and can carry opposite charges, which shifts each one's electrostatic potential. One dislocation takes the defect.", "method": "Plane-wave PAW DFT in our DFT code, at 0 K, with no vibrations or spin–orbit coupling. Every run has a cutoff of 330 eV (the middle of its fade, and below the program's default for many elements) and Gaussian smearing of 0.01 eV. r²SCAN relaxed the structures, at its own lattice. The values in HSE06 and a dielectric-dependent r²SCAN hybrid (13.6% exact exchange, which is 1/ε∞ in r²SCAN) are single points on those. Each supercell's energy follows our DFT code's search for lower electronic states, magnetic ones included. The reference is a perfect supercell of 576 atoms with the same length along the line. Forces are under 0.02 eV/Å, at the k-point (¼, ¼, ¼). Charged cells have Kumagai and Oba's correction, with r²SCAN's static permittivity (a mean of 9.5), and the two cells are aligned by the potential at the atoms farthest from the cores. A charge counts only where our own test finds its carriers bound to the defect, and not spread through the cell or along a core. A carrier that only a hybrid's own relaxation would trap is missed.", "search": "At the core the learned potential PET-MAD made 62 relaxations, from unlike sites and from random leaps. At each charge of the main search another learned potential relaxed 42 starts. DFT relaxed 20 structures: the lowest of those and some sites picked for their strain or bonding, and at other charges its own lowest and some with a bond opened. The perfect crystal was searched likewise, with 4 in DFT.", "known_errors": "This kind of calculation missed its small check against measurements. In Si, r²SCAN binds neutral O 44% and neutral B 90% more strongly than measured, and neutral Au 53% more weakly, though measurements average over sites. A weaker check of sites, mostly against images of nitride alloys, passed with 9 of 10: in eight cases in GaN, AlN and diamond (four from one experiment) r²SCAN puts the solute on the observed side of the core, as its size alone would, and in GaN it picks the dislocation that gathers more Al, but not the one that gathers more Mg. Binding energies in other hosts, and the charge levels, are unchecked. In 15 repeats, a cell with 1.8 times the atoms changed r²SCAN's binding by 0.025 eV (3%) on average, and by up to 0.08 eV (20%) for a charged dopant in GaAs. In 5, a longer line changed it by 0.016 eV (1%) on average. In 29 random cases, two searches from different seeds, one twice as wide and neither with exchanges of atoms, gave main values within 0.05 eV in 25. For a vacancy and an interstitial in SiC they differed by 0.6 and 0.7 eV (19 and 66%). In 6 cases the energy at some charge differed by over 0.1 eV, so the other charges and the levels are less sure. On 67 bindings in 14 semiconductors, r²SCAN in VASP differed by 0.024 eV (2%) on average, and at most by 0.18 eV (43%), for Cu in InP. That leaves out five in which VASP ended in another spin state, and those in which it gave no value. In 58 tests of r²SCAN, PBEsol and RPBE on small cells, these settings gave forces within 0.5% of those at 600 eV with the default cores.", "doubts": ["Some of these results are doubtful; see the notes after them."], "charge": {"at_the_core": 0, "in_the_perfect_crystal": 0}, "binding_energy_eV": {"r²SCAN": 0.37, "HSE06": 0.32, "dielectric-dependent r²SCAN hybrid": 0.36}, "agreement": "All find attraction. They span 0.05 eV, or 14% of their mean size.", "by_charge": {"+3": {"r²SCAN at the core": "3 P at 2.28–2.29 Å, 1.0 μB, but not stable while the clean core is neutral, so the core itself may hold these carriers", "r²SCAN in the perfect crystal": "not calculated"}, "+2": {"r²SCAN at the core": "3 P + 1 Al at 2.35–2.54 Å, 0.0 μB, but not stable while the clean core is neutral, so the core itself may hold these carriers", "r²SCAN in the perfect crystal": "leaves holes in a band"}, "+1": {"r²SCAN at the core": "3 P + 1 Al at 2.35–2.53 Å, 1.0 μB, but not stable while the clean core is neutral, so the core itself may hold these carriers", "r²SCAN in the perfect crystal": "not calculated"}, "0": {"r²SCAN at the core": "3 P + 1 Al at 2.36–2.52 Å, 0.0 μB", "r²SCAN in the perfect crystal": "4 P at 2.37 Å, 0.0 μB", "binding_eV": {"r²SCAN": 0.37, "HSE06": 0.32}}, "−2": {"r²SCAN at the core": "changes the other dislocation's bonds, probably by passing carriers to it", "r²SCAN in the perfect crystal": "leaves electrons in a band"}}, "charge_levels": {"about": "Transitions between the charges that count, in eV above the perfect crystal's valence edge, so with no shallow, hydrogen-like ones. HSE06 has only the charges that r²SCAN makes stable, or nearly so, in or near its gap, at the core or in the crystal. The core's are given only within the window in which the clean core stays neutral, as judged by the clean array's bands and by opening a bond to trap two carriers. Here it's narrowed by a deeper trap, which separate runs found by relaxing a guest's charged form without the guest.", "r²SCAN": {"crystal's_gap": 1.92, "in_the_perfect_crystal": "none found", "window": [1.04, 1.85], "at_the_core": "none found", "binding_eV_with_the_Fermi_level_at_the_window's_ends": [0.37, 0.37]}, "HSE06": {"crystal's_gap": 2.28, "in_the_perfect_crystal": "none found", "window": [1.26, 2.28], "at_the_core": "none found", "binding_eV_with_the_Fermi_level_at_the_window's_ends": [0.32, 0.32]}}, "by_place": {"about": "r²SCAN's binding at each unlike place that it relaxed, with the charge 0 there and in the perfect crystal. It leaves out 1 where the defect didn't hold that charge or the other dislocation changed, which may be lower.", "columns": ["x from the core's middle (Å)", "y", "the clean site's volume (% over the crystal's)", "nearest atoms", "binding (eV)"], "rows": [[0.1, 0.6, 3.0, "3 P + 1 Al at 2.36–2.52 Å", 0.37], [0.1, 0.6, 4.0, "3 P + 1 Al at 2.35–2.52 Å", 0.36], [-1.0, 3.6, -4.9, "4 P at 2.34–2.37 Å", 0.0], [-9.5, -9.2, 0.1, "4 P at 2.37–2.38 Å", 0.0, "between the dislocations"], [1.8, -2.8, 4.5, "4 P at 2.39–2.43 Å", -0.03]]}, "structures_in_r²SCAN": {"about": "Of the main states. Atoms are given in Å from the guest, with z along the line, and at the core y normal to {111}. The crystal's nearest neighbours are 2.37 Å apart. A Löwdin charge depends on its basis, and suits only a comparison of the two places.", "clean_core": {"period_ang": 7.75, "in_7.75_ang_of_line": {"rings_of_3_4_5_or_7_atoms": {"5": 3}, "atoms_without_their_four_usual_neighbours": {"Al bonded to 1 Al and 3 P": 2}}, "shortest_and_longest_bonds_ang": {"Al–P": [2.32, 2.46], "Al–Al": [2.59, 2.59]}, "least_and_greatest_bond_angle_deg": [87, 127]}, "at_the_core": {"ang_from_the_core's_middle": 0.6, "side": "the extra half-plane's (compressed)", "clean_site's_Voronoi_volume_percent_over_the_crystal's": 3.0, "clean_site's_neighbours": {"Al": 1, "P": 3}, "electron's_potential_energy_at_the_clean_site_over_the_far_atoms'_eV": 0.91, "nearest_atoms": "3 P + 1 Al at 2.36–2.52 Å", "ang_off_its_site": 0.1, "host_atoms_that_moved_over_0.3_bonds": 0, "Lowdin_charge_e": -0.05, "moment_added_to_the_cell_muB": 0.0, "atoms": ["Ga 0.00 0.00 0.00", "P 2.06 -1.07 0.40", "P 0.01 2.24 0.78", "P -1.92 -1.00 1.07", "Al -0.07 0.00 -2.52", "Al -3.16 -0.28 -0.84", "Al -1.09 3.04 -1.12", "Al 3.14 -0.28 -1.55", "P -2.12 -1.07 -2.81", "Al 2.21 2.97 0.61", "Al 1.75 -3.39 -0.01", "P -0.03 2.28 -3.09", "Al 3.08 -0.23 2.37", "P -3.27 2.11 -0.98", "Al -1.75 -3.33 1.43", "P 1.89 -1.01 -3.48", "P 3.28 2.11 -1.35", "P -0.54 -4.11 -0.44", "Al -1.10 2.97 2.71"]}, "in_the_perfect_crystal": {"nearest_atoms": "4 P at 2.37 Å", "ang_off_its_site": 0.0, "host_atoms_that_moved_over_0.3_bonds": 0, "Lowdin_charge_e": 0.14, "moment_added_to_the_cell_muB": 0.0, "relaxation_volume_from_the_cell's_pressure_ang3": -0.5, "atoms": ["Ga 0.00 0.00 0.00", "P 0.00 2.37 0.00", "P -2.24 -0.79 0.00", "P 1.12 -0.79 -1.94", "P 1.12 -0.79 1.94", "Al 3.35 0.00 -1.94", "Al 2.24 3.16 0.00", "Al 3.35 0.00 1.94", "Al 1.12 -3.16 -1.94", "Al 1.12 -3.16 1.94", "Al -1.12 3.16 1.94", "Al -1.12 3.16 -1.94", "Al -2.23 -3.16 0.00", "Al -3.35 0.00 1.94", "Al -3.35 0.00 -1.94", "Al 0.00 0.00 -3.87", "Al 0.00 0.00 3.87"]}}, "notes_on_the_results": {"doubts": ["In HSE06 the clean cell would itself take up charge at that Fermi level, so the neutral line isn't the true reference there."]}, "run_times": ["r²SCAN relaxation of the host alone in the dipole's cell, with a search for lower electronic states, in our DFT code (576 atoms): 26 s on one H100.", "a search of a defect's sites and shapes, with the learned potential PET-MAD, 2 runs (576 atoms): 219 to 318 s each on 16 vCPUs (AMD EPYC 9755).", "r²SCAN relaxation of the defect in the dipole's cell, with a search for lower electronic states, in our DFT code, 20 runs (576 atoms): 26 to 56 s each on one H100.", "relaxations with a learned potential, and not DFT, 8 runs (576 atoms): 3 to 10 s each on one shared H100.", "r²SCAN relaxation of the host after the guest has left, in the dipole's cell, with a search for lower electronic states, in our DFT code (576 atoms): 33 s on one H100.", "HSE06 single point of the defect in the dipole's cell, with a search for lower electronic states, in our DFT code, 4 runs (576 atoms): 46 to 47 s each on one H100.", "HSE06 single point of the host alone in the dipole's cell, with a search for lower electronic states, in our DFT code (576 atoms): 45 s on one H100.", "r²SCAN relaxation of carriers that the clean core traps, in the dipole's cell, with a search for lower electronic states, in our DFT code, 2 runs (576 atoms): 24 to 43 s each on one H100.", "HSE06 single point of carriers that the clean core traps, in the dipole's cell, with a search for lower electronic states, in our DFT code (576 atoms): 45 s on one H100.", "dielectric-dependent r²SCAN hybrid single point of the defect in the dipole's cell, with a search for lower electronic states, in our DFT code (576 atoms): 68 s on one H100.", "dielectric-dependent r²SCAN hybrid single point of the host alone in the dipole's cell, with a search for lower electronic states, in our DFT code (576 atoms): 65 s on one H100.", "r²SCAN relaxation of the host alone in the perfect supercell, with a search for lower electronic states, in our DFT code (576 atoms): 24 s on one H100.", "r²SCAN relaxation of the defect in the perfect supercell, with a search for lower electronic states, in our DFT code, 4 runs (576 atoms): 26 to 43 s each on one H100.", "HSE06 single point of the defect in the perfect supercell, with a search for lower electronic states, in our DFT code (576 atoms): 48 s on one H100.", "HSE06 single point of the host alone in the perfect supercell, with a search for lower electronic states, in our DFT code (576 atoms): 44 s on one H100.", "dielectric-dependent r²SCAN hybrid single point of the defect in the perfect supercell, with a search for lower electronic states, in our DFT code (576 atoms): 67 s on one H100.", "dielectric-dependent r²SCAN hybrid single point of the host alone in the perfect supercell, with a search for lower electronic states, in our DFT code (576 atoms): 68 s on one H100."]}